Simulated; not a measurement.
{"formula": "CaZn(AsO4)F", "space_group": "C2/c", "property": "Bader charges", "method": {"name": "r²SCAN, with Bader's analysis of the density", "program": "our DFT code", "known_error": "In our tests on over 100 crystals, our DFT code's and VASP's mean charges of an element differed by 0.01 e in the median, and by about 0.3 e at most, in perchlorates, where our DFT code's match a calculation with all the electrons."}, "notes": ["A Bader charge is not an oxidation state: in a salt it's usually smaller, and in an alloy it also counts how the atoms share the space.", "Our own script averages the atoms' charges, and gives any maximum of the density on a bond between two like atoms of a non-metal or metalloid to those atoms.", "The remaining notes are on the crystal's structure and ground state.", "The gap in r²SCAN is typically 20 to 30% too narrow, by our tests."], "structure": {"cell": {"a": 6.704, "b": 9.008, "c": 7.139, "beta": 113.96}, "sites": [["Ca", "4e", 0, 0.3359, 0.25], ["Zn", "4a", 0, 0, 0], ["As", "4e", 0, 0.6801, 0.25], ["O", "8f", 0.1165, 0.2155, 0.6241], ["O", "8f", 0.1771, 0.4369, 0.9255], ["F", "4e", 0, 0.0888, 0.25]], "relaxed_in": "r²SCAN", "starting_structure": "a calculated one from the Open Quantum Materials Database"}, "values": {"mean_charges_e": {"Ca": 1.67, "Zn": 1.47, "As": 2.8, "O": -1.29, "F": -0.79}, "mean_basin_volumes_Å3": {"Ca": 12.1, "Zn": 8.5, "As": 7.6, "O": 14.6, "F": 12.0}}, "ground_state": {"method": "r²SCAN", "program": "our DFT code", "energy_above_hull_meV_per_atom": 11, "magnetic_order": "none"}, "run_times": {"this_property": ["Our DFT code, r²SCAN single point with Bader charges (16 atoms, 192 k-points): 13 s on 16 vCPUs (AMD EPYC)."]}}